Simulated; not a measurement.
{"formula": "K3TlCe2S6", "space_group": "C2/m", "property": "electric field gradients and quadrupole couplings", "method": {"name": "r²SCAN+rVV10", "program": "dft", "known_error": "In our tests on 74 crystals, 83 quadrupole couplings of various elements lay typically 10% from the measured ones, and within 25% four times in five, though small ones can be far off."}, "notes": ["The gradients are for atoms at rest. Vzz is the tensor's principal value of largest size. A coupling is the size of eQVzz/h, for the isotope's tabulated quadrupole moment Q (Stone, IAEA, INDC(NDS)-0833, 2021). A site's number counts its element's sites in the structure's order.", "Spin–orbit coupling is left out, which can move the gradients at and beside Tl and Ce. In our tests it moved some heavy elements' by next to nothing, and Bi's in Bi₂Se₃ by over half.", "We haven't compared a gradient at Tl with measurement, so the known error doesn't cover it.", "The remaining notes are on the crystal's structure and ground state.", "r²SCAN leaves the 4f electron of trivalent Ce at the Fermi level, which can make an insulator a metal. A partly filled 4f shell has several states in r²SCAN, and a calculation can end in one that is up to 0.1 eV per atom above the lowest.", "With spin–orbit coupling a gap in r²SCAN+rVV10 is usually too narrow, so it needn't be nearer the real one than the gap without."], "caution": "Some of these results are doubtful; see the notes after them.", "values": {"sites": {"K1": {"Vzz_1e21_V_per_m2": 2.6, "asymmetry": 0.53, "Vzz_axis": "at 79° to its shortest bond (to S)", "isotope": "39K", "quadrupole_coupling_size_MHz": 3.8, "highest_NQR_line_MHz": 1.99}, "K2": {"Vzz_1e21_V_per_m2": 1.44, "asymmetry": 0.71, "Vzz_axis": "along b", "isotope": "39K", "quadrupole_coupling_size_MHz": 2.1, "highest_NQR_line_MHz": 1.14}, "Tl": {"Vzz_1e21_V_per_m2": 10.4, "asymmetry": 0.54}, "Ce": {"Vzz_1e21_V_per_m2": null}, "S1": {"Vzz_1e21_V_per_m2": 1.03, "asymmetry": 0.26, "isotope": "33S", "quadrupole_coupling_size_MHz": 1.73, "highest_NQR_line_MHz": 0.875}, "S2": {"Vzz_1e21_V_per_m2": -0.54, "asymmetry": 0.81, "isotope": "33S", "quadrupole_coupling_size_MHz": 0.907, "highest_NQR_line_MHz": 0.501}, "S3": {"Vzz_1e21_V_per_m2": -2.24, "asymmetry": 0.88, "isotope": "33S", "quadrupole_coupling_size_MHz": 3.76, "highest_NQR_line_MHz": 2.11}}}, "structure": {"cell": {"a": 18.623, "b": 4.172, "c": 8.789, "beta": 103.11}, "sites": [["K", "2a", 0, 0, 0], ["K", "4i", 0.3475, 0, 0.6611], ["Tl", "2c", 0, 0, 0.5], ["Ce", "4i", 0.332, 0, 0.1668], ["S", "4i", 0.1752, 0, 0.6338], ["S", "4i", 0.1772, 0, 0.0554], ["S", "4i", 0.4736, 0, 0.2355]], "relaxed_in": "r²SCAN+rVV10", "starting_structure": "a calculated one from the Alexandria database"}, "ground_state": {"method": "r²SCAN+rVV10", "program": "dft", "energy_above_hull_meV_per_atom": 37, "magnetic_order": "none"}, "notes_on_the_results": {"notes": ["In 10²¹ V/m², Vzz comes out as +9.25 (asymmetry 0.59) at Ce. That isn't given as a value, since the f shell may be partly filled, and this calculation can't be relied on for which of its orbitals are filled.", "Where the asymmetry is near 1, Vzz's sign and axis say little.", "The remaining notes are on the crystal's structure and ground state.", "In r²SCAN+rVV10, a gap as narrow as this crystal's is often half the real one, or less.", "Its Ce comes out tetravalent, with no moment, which is doubtful in a compound without N, O, F or Cl: in our tests Ce was trivalent in all 30 such compounds that had a gap and a measured structure, though most of their formulas ask for that. So the real crystal, if it exists, may have moments on Ce, and then a narrower gap or none, whatever the method's usual error."]}, "run_times": {"this_property": ["r²SCAN+rVV10 single point with electric field gradients (12 atoms, 135 k-points): 12 s on 16 vCPUs (AMD EPYC)."]}}